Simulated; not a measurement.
{"formula": "SnGeTe2", "space_group": "Pm", "property": "relaxed structure and formation energy", "method": {"name": "r²SCAN+rVV10", "program": "dft", "known_error": "On compounds with a large volume per atom in our tests, it missed measured formation enthalpies by 0.06 eV per atom and volumes by 1.7% on average. Its competing phases and elements may have used one too. Put on one zero, their energies agreed within 0.13 meV per atom in nine of ten, but about one magnetic run in fifty ended in another state."}, "notes": ["A learned potential took the relaxation's first steps, and DFT finished it. No distortion of lower symmetry was looked for, except any that an order of spins or orbitals brings, so the crystal may be unstable against one.", "The hull is built from a list of measured and predicted phases of these elements, in the same method. Most of those were relaxed by a learned potential and then loosely by DFT, which in a few left the potential's cell as it was.", "A label such as Te1 counts that element's sites, in the structure's order.", "The formation energy is relative to grey Sn, diamond Ge and trigonal Te.", "With spin–orbit coupling a gap in r²SCAN+rVV10 is usually too narrow, so it needn't be nearer the real one than the gap without."], "caution": "Some of these results are doubtful; see the notes after them.", "structure": {"cell": {"a": 4.478, "b": 4.32, "c": 6.234, "beta": 92.43}, "sites": [["Sn", "1a", 0, 0, 0], ["Ge", "1b", 0.4589, 0.5, 0.5198], ["Te", "1a", 0.0429, 0, 0.4858], ["Te", "1b", 0.5253, 0.5, 0.9706]], "relaxed_in": "r²SCAN+rVV10", "before_relaxation": {"source": "an ordered model of a disordered alloy, made by putting other elements into a structure from the Materials Project or the Crystallography Open Database and relaxing it with the learned potential PET-OMat", "space_group": "Pm", "cell": {"a": 4.559, "b": 4.36, "c": 6.315, "beta": 92.8}, "sites": [["Sn", "1a", 0, 0, 0], ["Ge", "1b", 0.4657, 0.5, 0.5203], ["Te", "1a", 0.0555, 0, 0.485], ["Te", "1b", 0.5281, 0.5, 0.9694]]}}, "values": {"formation_energy_eV_per_atom": -0.143, "energy_above_hull_meV_per_atom": 34, "cohesive_energy_eV_per_atom": 3.28, "band_gap_eV": 0.14, "gap_is_direct": true, "least_direct_gap_eV": 0.14, "density_g_per_cm3": 6.15, "volume_Å3_per_atom": 30.12, "magnetic_order": "none", "formation_energy_with_spin_orbit_eV_per_atom": -0.133, "band_gap_with_spin_orbit_eV": 0.0, "states_at_fermi_level_with_spin_orbit_per_eV_per_atom": 0.0, "dimensions_of_bonding": 3, "is_polar": true, "nearest_neighbours_Å": {"Ge–Te": 2.81, "Sn–Te": 3.03}, "neighbours": {"Sn": "6 Te (3 at 3.03, 2 at 3.20 and 1 at 3.22 Å) [SnTe₆ octahedron, angles 82 to 94°]", "Ge": "6 Te (3 at 2.81 to 2.85 and 3 at 3.41 to 3.45 Å)", "Te1": "4 Ge (2 at 2.85 and 2 at 3.41 Å) and 2 Sn at 3.03 and 3.22 Å", "Te2": "2 Ge at 2.81 and 3.45 Å and 4 Sn (2 at 3.03 and 2 at 3.20 Å)"}, "lowest_mixture_of_other_formulas": [{"formula": "GeTe", "space_group": "R-3m", "share_of_atoms": 0.5, "formation_energy_eV_per_atom": -0.069, "structure_is_from": "Alexandria"}, {"formula": "SnTe", "space_group": "Fm-3m", "share_of_atoms": 0.5, "formation_energy_eV_per_atom": -0.283, "structure_is_from": "the Materials Project"}], "energy_above_that_mixture_meV_per_atom": 34}, "notes_on_the_results": {"notes": ["The values with spin–orbit coupling rest on a further run, with no atom moved. All the others leave it out. The states at the Fermi level that it has with the coupling are averaged over about 0.1 eV, and the mesh of k-points doesn't resolve so few.", "With a gap as narrow as this crystal's, r²SCAN+rVV10 can put the wrong valley lowest, as it does in Ge.", "Through its 6 Te, Sn shares edges with 4 Sn and 8 Ge, and corners with 6 Sn (Sn–Te–Sn 173°). Through its 6 Te, Ge shares edges with 8 Sn and 4 Ge, and corners with 6 Ge (Ge–Te–Ge 167 to 169°).", "Another structure of this formula, one from Alexandria in space group R-3m, lies 3 meV per atom above the crystal, which counts as a tie, and its volume is about 4% smaller.", "No moments survive from a start with parallel spins.", "The band gap is direct, at the zone-boundary point k = (0, 0.5, 0.5). Here k is in the reciprocal axes of the conventional cell.", "With spin–orbit coupling any gap is at most 0.03 eV.", "In r²SCAN+rVV10, a gap as narrow as this crystal's is often half the real one, or less."]}, "run_times": {"relaxation_and_ground_state": ["The learned potential PET-MAD, first guess at the structure, which DFT may not use (4 atoms): 11 s on 4 vCPUs (AMD EPYC).", "r²SCAN+rVV10 single point, 3 runs (4 atoms): from 6 s (96 k-points) to 13 s (72 k-points, spin-polarised) on 4 vCPUs (AMD EPYC), summing to 29 s.", "r²SCAN+rVV10 relaxation (4 atoms, 150 k-points, 9 steps): 19 s on 4 vCPUs (AMD EPYC).", "r²SCAN+rVV10 single point with band energies (4 atoms, 200 k-points, bands at 313 k-points): 7 s on 16 vCPUs (AMD EPYC).", "r²SCAN+rVV10 single point with band energies, 2 runs (4 atoms, 200 k-points): 8 s (bands at 26 k-points) and 9 s (bands at 5 k-points) on 4 vCPUs (AMD EPYC).", "r²SCAN+rVV10+SOC single point with band energies (4 atoms, 96 k-points, bands at 13 k-points): 16 s on 4 vCPUs (AMD EPYC).", "r²SCAN+rVV10+SOC single point with band energies (4 atoms, 96 k-points, with a search for the band edges over many further k-points): 11 s on 16 vCPUs (AMD EPYC).", "r²SCAN+rVV10+SOC single point with density of states (4 atoms, 1,300 k-points): 15 s on one H100 GPU.", "Together these used 11 vCPU-minutes and 15 s of an H100."]}}